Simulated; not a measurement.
{"material": "ScGa on 4H-SiC(0001)", "family": "contacts to silicon carbide", "design": {"semiconductor": "4H-SiC", "face": "(0001)", "contact": "ScGa"}, "name": "ScGa on 4H-SiC(0001)", "semiconductor": "4H-SiC", "semiconductor_face": "(0001)", "contact": "ScGa", "contact_structure": "relaxed from COD 2310243", "contact_space_group": "Cmcm", "spin": "none, so any magnetic order is left out", "terminating_element": null, "segregated_element": null, "method": "Periodic cells of alternating semiconductor and contact, each with two interfaces and its own orientation of the contact, which takes the strain. The learned potential PET-MAD chose each cell's endings and arrangement. Our DFT code then relaxed all but the semiconductor's middle in r²SCAN (PAW, 480 eV). A barrier joins r²SCAN's Fermi level to the bulk's HSE06 band edges through the electrostatic potential in that middle, with spin–orbit coupling in the valence edge. It is the named face's, and the interface energy is the mean of that face's and the opposite one's. The interface energy is against the bulk semiconductor and the strained contact, whose strain energy is the learned potential's, at the chemical potentials given, and against the pure element for any added atoms. A relaxation has settled once its forces are under 0.12 eV/Å and the next step promises under 0.03 eV, or once they are under 0.35 eV/Å and two steps have gained under 0.03 eV.", "check_against_measurements": {"summary": "This method failed its comparison with measurements on such contacts. Against 8 published barriers of cleanly laid or reacted contacts on bare 6H-SiC, it was 0.39 eV off (root mean square), and 0.18 eV too high on average. Seven more, on oxygen-covered 3C-SiC, were 0.71 eV too low. Over all 15, the difference between two contacts was 0.51 eV off, which is worse than the 0.41 eV of predicting none, and had the right sign in only 12 of 23 pairs that differ by 0.2 eV or more. Most compounds, and interface energies, are unchecked. The calculated gaps are 0.11 to 0.14 eV under the measured ones in Hara's thesis (Kyoto University). So these values are this method's, and aren't known to be a real contact's.", "properties": {}}, "notes": ["on this polar face the barrier is rough, as the potential's slope in the semiconductor's middle is followed in a straight line to the face", "every interface is clean and at 0 K; the search lets the outer 3 to 4 Å of each crystal mix, which for a reactive metal can take up most or all of the contact, as that may be only 11 Å thick", "the search is short and can miss the lowest arrangement, and the barriers have no image lowering or band bending", "the k-mesh is shifted to leave out the zone's centre, so states at a band's very edge aren't sampled; a negative barrier means that the Fermi level lies in the band, and its size is rough", "VASP supplied the band edges' small steps from the k-mesh to the true extrema, and the spin–orbit shift", "the search could add or remove outer atoms, so the element that meets the contact needn't be the one that usually ends this face"], "electron_barrier_eV": 1.38, "hole_barrier_eV": 1.76, "hse06_band_gap_eV": 3.14, "interface_energy_J_per_m2": 1.31, "values_are": "means over the cells", "cells_without_a_result": 0, "barrier_standard_error_eV": 0.14, "barrier_standard_error_is": "from the 0.27 eV by which such a contact's cells usually scatter", "chemical_potentials_against_the_elements_eV": {"Si": -0.36, "C": -0.36, "Sc": -0.7, "Ga": -0.7}, "cells": [{"contact_face": "(001)", "contact_strains_percent": [4.7, 1.3], "area_angstrom2": 65.5, "formula": "C72Ga21Sc25Si75", "electron_barrier_eV": 1.46, "hole_barrier_eV": 1.68, "interface_energy_J_per_m2": 1.23, "rough_electron_barrier_at_the_opposite_face_eV": 1.01, "k_mesh": [4, 4, 1], "largest_force_eV_per_angstrom": 0.058, "relaxation_settled": true, "thickest_mixed_layer_angstrom": 1.3, "contact_atoms": 46, "contact_atoms_over_3.6_angstrom_from_the_semiconductors": 25, "structure_from_the_learned_potential": {"lattice_angstrom": [[-1.538, 7.991, 0.0], [-7.689, -2.664, 0.0], [2.833, -1.63, 37.54]], "species": ["Ga", "Ga", "Ga", "Si", "Sc", "Sc", "Sc", "Sc", "Sc", "Sc", "Sc", "C", "C", "C", "C", "C", "C", "C", "C", "Si", "Si", "Si", "Si", "Si", "Si", "Si", "Si", "C", "C", "C", "C", "C", "C", "C", "C", "Si", "Si", "Si", "Si", "Si", "Si", "Si", "Si", "C", "C", "C", "C", "C", "C", "C", "C", "Si", "Si", "Si", "Si", "Si", "Si", "Si", "Si", "C", "C", "C", "C", "C", "C", "C", "C", "Si", "Si", "Si", "Si", "Si", "Si", "Si", "Si", "C", "C", "C", "C", "C", "C", "C", "C", "Si", "Si", "Si", "Si", "Si", "Si", "Si", "Si", "C", "C", "C", "C", "C", "C", "C", "C", "Si", "Si", "Si", "Si", "Si", "Si", "Si", "Si", "C", "C", "C", "C", "C", "C", "C", "C", "Si", "Si", "Si", "Si", "Si", "Si", "Si", "Si", "C", "C", "C", "C", "C", "C", "C", "C", "Si", "Si", "Si", "Si", "Si", "Si", "Si", "Si", "C", "C", "C", "C", "C", "C", "C", "C", "Si", "Si", "Si", "Si", "Si", "Si", "Si", "Si", "Si", "Si", "Sc", "Sc", "Ga", "Ga", "Sc", "Ga", "Ga", "Ga", "Ga", "Sc", "Sc", "Sc", "Ga", "Ga", "Ga", "Sc", "Sc", "Sc", "Ga", "Ga", "Ga", "Sc", "Sc", "Sc", "Ga", "Ga", "Ga", "Sc", "Sc", "Sc", "Ga", "Ga", "Ga", "Sc", "Sc", "Sc"], "cartesian_positions_angstrom": [[-8.279, 4.421, -14.146], [-4.899, -0.371, -14.147], [-2.067, 2.965, -13.985], [-4.03, 4.102, -13.343], [-7.601, 0.791, -12.127], [-1.412, 0.857, -12.126], [-6.136, -1.789, -12.052], [-4.428, 1.252, -12.077], [-1.764, 5.863, -12.081], [-4.65, 6.298, -12.084], [-6.244, 3.537, -12.084], [-6.134, -0.0, -10.449], [-9.22, 5.31, -10.447], [-6.149, 5.323, -10.469], [-3.06, 0.041, -10.457], [-7.72, 2.626, -10.458], [-1.489, 2.634, -10.409], [-3.094, 5.358, -10.359], [-4.652, 2.66, -10.36], [-4.604, -0.867, -9.776], [-7.706, 4.416, -9.775], [-4.592, 4.423, -9.775], [-1.569, 4.39, -9.756], [-3.05, 1.823, -9.757], [-7.675, -0.899, -9.738], [-6.165, 1.756, -9.736], [-3.067, 7.119, -9.735], [-4.607, -0.89, -7.893], [-7.688, 4.431, -7.892], [-3.075, 1.78, -7.874], [-1.542, 4.432, -7.873], [-4.625, 4.443, -7.877], [-7.677, -0.898, -7.861], [-6.168, 1.765, -7.86], [-3.076, 7.119, -7.859], [-1.539, 6.212, -7.243], [-6.142, -1.784, -7.243], [-4.614, 0.886, -7.244], [-6.152, 3.547, -7.241], [-4.611, 6.213, -7.241], [-3.086, 3.555, -7.235], [-1.537, 0.894, -7.228], [-7.695, 0.88, -7.228], [-1.537, 0.891, -5.346], [-3.079, 3.553, -5.349], [-6.146, -1.78, -5.356], [-7.692, 0.885, -5.346], [-1.536, 6.215, -5.356], [-4.613, 6.216, -5.354], [-4.613, 0.886, -5.356], [-6.153, 3.55, -5.354], [-7.687, -0.89, -4.72], [-1.54, 4.439, -4.721], [-4.612, -0.889, -4.722], [-6.152, 1.774, -4.722], [-7.688, 4.437, -4.722], [-3.075, 7.103, -4.722], [-3.077, 1.776, -4.721], [-4.616, 4.44, -4.722], [-7.69, -0.888, -2.836], [-1.538, 4.44, -2.836], [-4.614, -0.888, -2.836], [-6.152, 1.776, -2.836], [-7.69, 4.44, -2.836], [-3.076, 7.103, -2.836], [-3.076, 1.776, -2.836], [-4.614, 4.44, -2.836], [-6.152, 0.0, -2.205], [-7.69, 2.664, -2.205], [-3.076, 0.0, -2.205], [-4.614, 2.664, -2.205], [-6.152, 5.327, -2.205], [0.0, 0.0, -2.205], [-1.538, 2.664, -2.205], [-3.076, 5.327, -2.205], [-6.152, 0.0, -0.312], [-7.69, 2.664, -0.312], [-3.076, 0.0, -0.312], [-4.614, 2.664, -0.312], [-6.152, 5.327, -0.312], [0.0, 0.0, -0.312], [-1.538, 2.664, -0.312], [-3.076, 5.327, -0.312], [-7.69, -0.888, 0.312], [-1.538, 4.44, 0.312], [-4.614, -0.888, 0.312], [-6.152, 1.776, 0.312], [-7.69, 4.44, 0.312], [-3.076, 7.103, 0.312], [-3.076, 1.776, 0.312], [-4.614, 4.44, 0.312], [-7.69, -0.888, 2.199], [-1.538, 4.44, 2.199], [-4.614, -0.888, 2.199], [-6.152, 1.776, 2.199], [-7.69, 4.44, 2.199], [-3.076, 7.103, 2.199], [-3.076, 1.776, 2.199], [-4.614, 4.44, 2.199], [-1.538, 0.888, 2.83], [-3.076, 3.552, 2.83], [-6.152, -1.776, 2.83], [-7.69, 0.888, 2.83], [-1.538, 6.215, 2.83], [-4.614, 6.215, 2.83], [-4.614, 0.888, 2.83], [-6.152, 3.552, 2.83], [-1.543, 0.887, 4.73], [-3.078, 3.555, 4.733], [-6.154, -1.772, 4.714], [-7.69, 0.894, 4.73], [-1.533, 6.219, 4.725], [-4.612, 6.209, 4.735], [-4.613, 0.884, 4.725], [-6.144, 3.556, 4.735], [-7.691, -0.886, 5.336], [-1.543, 4.446, 5.347], [-4.619, -0.896, 5.341], [-6.143, 1.778, 5.348], [-7.684, 4.451, 5.341], [-3.071, 7.097, 5.348], [-3.083, 1.779, 5.347], [-4.609, 4.438, 5.376], [-7.692, -0.884, 7.218], [-4.624, -0.904, 7.225], [-7.679, 4.46, 7.225], [-1.544, 4.449, 7.243], [-3.086, 1.779, 7.244], [-3.071, 7.092, 7.246], [-6.137, 1.781, 7.245], [-4.605, 4.436, 7.305], [-7.683, 2.686, 7.819], [-3.09, -0.014, 7.82], [-1.533, 2.664, 7.844], [-6.154, -0.006, 7.855], [-9.221, 5.336, 7.856], [-3.068, 5.331, 7.924], [-6.15, 5.329, 7.913], [-4.611, 2.659, 7.924], [-7.68, 2.707, 9.669], [-3.107, -0.028, 9.67], [-1.529, 2.661, 9.726], [-6.163, -0.01, 9.742], [-7.686, -2.645, 9.742], [-6.14, 5.322, 9.836], [-3.051, 5.331, 9.919], [-4.604, 2.642, 9.918], [-3.089, 7.187, 10.362], [-6.231, 1.748, 10.362], [-3.011, 1.71, 10.353], [-1.447, 4.42, 10.355], [-7.699, -0.881, 10.434], [-7.708, 4.445, 10.427], [-4.627, -0.872, 10.43], [-4.617, 4.444, 10.587], [-2.181, 0.71, 12.379], [-7.855, 1.543, 12.383], [-3.03, 5.71, 12.808], [-4.922, 2.441, 12.807], [-7.587, 4.014, 12.896], [-4.189, -0.749, 12.898], [-7.192, -1.17, 13.211], [-1.942, 2.902, 13.62], [-1.486, 7.261, 14.886], [-5.495, 0.32, 14.891], [-3.72, 3.925, 14.944], [-6.134, 5.326, 14.992], [-2.537, 0.594, 15.054], [-7.93, 1.905, 15.057], [-7.674, 3.906, 16.897], [-4.136, -0.621, 16.898], [-2.044, 2.963, 16.717], [-5.074, 2.343, 16.856], [-3.025, 5.89, 16.855], [-7.163, -1.19, 16.742], [-1.535, 7.413, 18.724], [-5.648, 0.287, 18.723], [-3.556, 3.83, 18.715], [-2.536, 0.895, 18.716], [-8.191, 1.756, 18.716], [-6.172, 5.344, 18.8], [-7.725, 3.842, 20.598], [-4.107, -0.551, 20.598], [-2.035, 2.956, 20.595], [-5.059, 2.366, 20.582], [-3.039, 5.865, 20.581], [-7.166, -1.186, 20.599], [-1.431, 7.092, 22.697], [-5.319, 0.356, 22.692], [-3.167, 3.607, 22.814], [-2.411, 0.73, 22.397], [-7.985, 1.73, 22.398], [-6.217, 5.367, 22.46]]}, "structure_relaxed_in_r2scan": {"lattice_angstrom": [[-1.538, 7.991, 0.0], [-7.689, -2.664, 0.0], [2.813, -1.618, 37.503]], "species": ["Ga", "Ga", "Ga", "Si", "Sc", "Sc", "Sc", "Sc", "Sc", "Sc", "Sc", "C", "C", "C", "C", "C", "C", "C", "C", "Si", "Si", "Si", "Si", "Si", "Si", "Si", "Si", "C", "C", "C", "C", "C", "C", "C", "C", "Si", "Si", "Si", "Si", "Si", "Si", "Si", "Si", "C", "C", "C", "C", "C", "C", "C", "C", "Si", "Si", "Si", "Si", "Si", "Si", "Si", "Si", "C", "C", "C", "C", "C", "C", "C", "C", "Si", "Si", "Si", "Si", "Si", "Si", "Si", "Si", "C", "C", "C", "C", "C", "C", "C", "C", "Si", "Si", "Si", "Si", "Si", "Si", "Si", "Si", "C", "C", "C", "C", "C", "C", "C", "C", "Si", "Si", "Si", "Si", "Si", "Si", "Si", "Si", "C", "C", "C", "C", "C", "C", "C", "C", "Si", "Si", "Si", "Si", "Si", "Si", "Si", "Si", "C", "C", "C", "C", "C", "C", "C", "C", "Si", "Si", "Si", "Si", "Si", "Si", "Si", "Si", "C", "C", "C", "C", "C", "C", "C", "C", "Si", "Si", "Si", "Si", "Si", "Si", "Si", "Si", "Si", "Si", "Sc", "Sc", "Ga", "Ga", "Sc", "Ga", "Ga", "Ga", "Ga", "Sc", "Sc", "Sc", "Ga", "Ga", "Ga", "Sc", "Sc", "Sc", "Ga", "Ga", "Ga", "Sc", "Sc", "Sc", "Ga", "Ga", "Ga", "Sc", "Sc", "Sc", "Ga", "Ga", "Ga", "Sc", "Sc", "Sc"], "cartesian_positions_angstrom": [[-8.243, 4.449, -14.148], [-4.906, -0.414, -14.148], [-2.1, 2.984, -14.032], [-4.034, 4.104, -13.325], [-7.632, 0.787, -12.076], [-1.424, 0.888, -12.073], [-6.126, -1.792, -12.019], [-4.44, 1.241, -12.074], [-1.758, 5.887, -12.074], [-4.656, 6.323, -12.129], [-6.265, 3.533, -12.127], [-6.128, 0.002, -10.433], [-9.218, 5.305, -10.433], [-6.15, 5.326, -10.456], [-3.063, 0.039, -10.442], [-7.718, 2.632, -10.442], [-1.502, 2.642, -10.392], [-3.093, 5.357, -10.354], [-4.648, 2.662, -10.354], [-4.596, -0.866, -9.777], [-7.7, 4.412, -9.777], [-4.598, 4.43, -9.786], [-1.575, 4.398, -9.749], [-3.059, 1.828, -9.749], [-7.674, -0.898, -9.751], [-6.158, 1.765, -9.746], [-3.07, 7.113, -9.746], [-4.606, -0.888, -7.889], [-7.687, 4.432, -7.889], [-3.074, 1.78, -7.866], [-1.541, 4.434, -7.866], [-4.623, 4.444, -7.88], [-7.676, -0.897, -7.865], [-6.167, 1.767, -7.863], [-3.076, 7.12, -7.862], [-1.54, 6.215, -7.245], [-6.141, -1.782, -7.247], [-4.615, 0.888, -7.245], [-6.15, 3.549, -7.245], [-4.611, 6.214, -7.245], [-3.087, 3.558, -7.237], [-1.536, 0.894, -7.232], [-7.694, 0.882, -7.232], [-1.537, 0.892, -5.344], [-3.08, 3.553, -5.347], [-6.147, -1.779, -5.353], [-7.692, 0.884, -5.344], [-1.537, 6.216, -5.352], [-4.614, 6.217, -5.351], [-4.614, 0.886, -5.352], [-6.153, 3.55, -5.351], [-7.687, -0.89, -4.72], [-1.54, 4.439, -4.721], [-4.612, -0.889, -4.722], [-6.153, 1.775, -4.723], [-7.688, 4.438, -4.722], [-3.076, 7.104, -4.723], [-3.077, 1.777, -4.721], [-4.616, 4.441, -4.722], [-7.69, -0.888, -2.836], [-1.538, 4.44, -2.836], [-4.614, -0.888, -2.836], [-6.152, 1.776, -2.836], [-7.69, 4.44, -2.836], [-3.076, 7.103, -2.836], [-3.076, 1.776, -2.836], [-4.614, 4.44, -2.836], [-6.152, 0.0, -2.205], [-7.69, 2.664, -2.205], [-3.076, 0.0, -2.205], [-4.614, 2.664, -2.205], [-6.152, 5.327, -2.205], [0.0, 0.0, -2.205], [-1.538, 2.664, -2.205], [-3.076, 5.327, -2.205], [-6.152, 0.0, -0.312], [-7.69, 2.664, -0.312], [-3.076, 0.0, -0.312], [-4.614, 2.664, -0.312], [-6.152, 5.327, -0.312], [0.0, 0.0, -0.312], [-1.538, 2.664, -0.312], [-3.076, 5.327, -0.312], [-7.69, -0.888, 0.312], [-1.538, 4.44, 0.312], [-4.614, -0.888, 0.312], [-6.152, 1.776, 0.312], [-7.69, 4.44, 0.312], [-3.076, 7.103, 0.312], [-3.076, 1.776, 0.312], [-4.614, 4.44, 0.312], [-7.69, -0.888, 2.199], [-1.538, 4.44, 2.199], [-4.614, -0.888, 2.199], [-6.152, 1.776, 2.199], [-7.69, 4.44, 2.199], [-3.076, 7.103, 2.199], [-3.076, 1.776, 2.199], [-4.614, 4.44, 2.199], [-1.538, 0.888, 2.83], [-3.076, 3.552, 2.83], [-6.152, -1.776, 2.83], [-7.69, 0.888, 2.83], [-1.538, 6.215, 2.83], [-4.614, 6.215, 2.83], [-4.614, 0.888, 2.83], [-6.152, 3.552, 2.83], [-1.541, 0.886, 4.727], [-3.078, 3.553, 4.726], [-6.154, -1.774, 4.711], [-7.689, 0.893, 4.727], [-1.533, 6.217, 4.721], [-4.612, 6.208, 4.73], [-4.612, 0.883, 4.721], [-6.144, 3.554, 4.73], [-7.69, -0.887, 5.341], [-1.543, 4.444, 5.348], [-4.618, -0.897, 5.343], [-6.142, 1.776, 5.35], [-7.683, 4.449, 5.343], [-3.071, 7.096, 5.35], [-3.082, 1.779, 5.348], [-4.609, 4.437, 5.376], [-7.689, -0.887, 7.22], [-4.622, -0.904, 7.223], [-7.679, 4.456, 7.223], [-1.543, 4.444, 7.237], [-3.082, 1.779, 7.237], [-3.069, 7.092, 7.239], [-6.138, 1.776, 7.239], [-4.604, 4.435, 7.302], [-7.684, 2.68, 7.821], [-3.087, -0.012, 7.821], [-1.532, 2.661, 7.851], [-6.152, -0.008, 7.861], [-9.22, 5.333, 7.86], [-3.065, 5.331, 7.92], [-6.15, 5.327, 7.917], [-4.61, 2.654, 7.92], [-7.681, 2.697, 9.667], [-3.099, -0.023, 9.667], [-1.529, 2.66, 9.727], [-6.156, -0.009, 9.746], [-7.683, -2.654, 9.746], [-6.148, 5.327, 9.838], [-3.051, 5.331, 9.911], [-4.604, 2.642, 9.911], [-3.089, 7.188, 10.362], [-6.23, 1.746, 10.363], [-3.008, 1.713, 10.365], [-1.449, 4.414, 10.366], [-7.695, -0.884, 10.449], [-7.71, 4.431, 10.429], [-4.615, -0.864, 10.429], [-4.622, 4.446, 10.594], [-2.177, 0.666, 12.41], [-7.815, 1.556, 12.411], [-3.024, 5.724, 12.788], [-4.93, 2.423, 12.788], [-7.579, 4.007, 12.898], [-4.183, -0.763, 12.899], [-7.212, -1.162, 13.219], [-2.034, 2.952, 13.474], [-1.502, 7.284, 14.871], [-5.52, 0.326, 14.872], [-3.712, 3.921, 14.95], [-6.162, 5.336, 14.973], [-2.54, 0.686, 15.061], [-8.014, 1.86, 15.061], [-7.688, 3.911, 16.867], [-4.153, -0.621, 16.867], [-2.097, 2.989, 16.736], [-5.129, 2.355, 16.846], [-3.065, 5.932, 16.845], [-7.18, -1.18, 16.756], [-1.518, 7.392, 18.708], [-5.62, 0.286, 18.709], [-3.574, 3.842, 18.702], [-2.551, 0.882, 18.684], [-8.189, 1.771, 18.683], [-6.179, 5.346, 18.763], [-7.732, 3.842, 20.586], [-4.113, -0.55, 20.586], [-2.05, 2.962, 20.542], [-5.06, 2.366, 20.575], [-3.039, 5.866, 20.575], [-7.163, -1.188, 20.544], [-1.424, 7.021, 22.761], [-5.255, 0.388, 22.756], [-3.129, 3.588, 22.771], [-2.365, 0.718, 22.322], [-7.951, 1.693, 22.32], [-6.245, 5.382, 22.461]]}}, {"contact_face": "(111)", "contact_strains_percent": [0.2, -3.1], "area_angstrom2": 57.4, "formula": "C63Ga17Sc21Si64", "electron_barrier_eV": 1.19, "hole_barrier_eV": 1.94, "interface_energy_J_per_m2": 1.28, "rough_electron_barrier_at_the_opposite_face_eV": 1.12, "k_mesh": [6, 4, 1], "largest_force_eV_per_angstrom": 0.089, "relaxation_settled": true, "thickest_mixed_layer_angstrom": 0.1, "contact_atoms": 38, "contact_atoms_over_3.6_angstrom_from_the_semiconductors": 23, "structure_from_the_learned_potential": {"lattice_angstrom": [[0.0, 5.327, 0.0], [-10.765, -2.664, 0.0], [-0.871, -2.499, 36.008]], "species": ["Sc", "Sc", "Ga", "Ga", "Ga", "Ga", "Sc", "Sc", "Sc", "Sc", "Sc", "C", "C", "C", "C", "C", "C", "C", "Si", "Si", "Si", "Si", "Si", "Si", "Si", "C", "C", "C", "C", "C", "C", "C", "Si", "Si", "Si", "Si", "Si", "Si", "Si", "C", "C", "C", "C", "C", "C", "C", "Si", "Si", "Si", "Si", "Si", "Si", "Si", "C", "C", "C", "C", "C", "C", "C", "Si", "Si", "Si", "Si", "Si", "Si", "Si", "C", "C", "C", "C", "C", "C", "C", "Si", "Si", "Si", "Si", "Si", "Si", "Si", "C", "C", "C", "C", "C", "C", "C", "Si", "Si", "Si", "Si", "Si", "Si", "Si", "C", "C", "C", "C", "C", "C", "C", "Si", "Si", "Si", "Si", "Si", "Si", "Si", "C", "C", "C", "C", "C", "C", "C", "Si", "Si", "Si", "Si", "Si", "Si", "Si", "C", "C", "C", "C", "C", "C", "C", "Si", "Si", "Si", "Si", "Si", "Si", "Si", "Ga", "Sc", "Si", "Sc", "Sc", "Ga", "Ga", "Sc", "Ga", "Ga", "Sc", "Sc", "Sc", "Sc", "Ga", "Ga", "Ga", "Ga", "Sc", "Sc", "Sc", "Sc", "Ga", "Ga", "Ga", "Ga", "Sc", "Sc"], "cartesian_positions_angstrom": [[-9.637, 0.279, -14.95], [-4.341, 4.284, -14.8], [-7.196, -0.986, -14.425], [-1.669, 3.06, -14.321], [-4.427, 1.277, -13.132], [-9.382, -2.302, -13.339], [-1.598, 0.908, -12.109], [-7.682, 0.848, -12.083], [-10.744, 0.935, -11.992], [-6.124, 3.497, -11.971], [-3.142, 3.623, -11.94], [-1.547, 2.645, -10.465], [-6.201, -0.03, -10.441], [-7.633, 2.631, -10.439], [-9.23, 0.049, -10.45], [-0.043, 5.309, -10.42], [-3.048, -0.016, -10.379], [-4.617, 2.719, -10.368], [-10.736, -0.915, -9.803], [-7.741, -0.916, -9.782], [-3.111, 1.753, -9.771], [-9.209, 1.828, -9.783], [-6.113, 1.738, -9.757], [-4.635, -0.83, -9.73], [-1.539, 4.434, -9.697], [-10.766, -0.889, -7.901], [-3.074, 1.777, -7.876], [-7.702, -0.897, -7.887], [-9.226, 1.781, -7.888], [-6.145, 1.766, -7.87], [-4.619, -0.875, -7.851], [-1.537, 4.424, -7.836], [-7.691, 0.883, -7.253], [-6.159, 3.549, -7.246], [-1.536, 0.889, -7.243], [-10.755, 0.88, -7.243], [-9.233, -1.778, -7.243], [-3.083, 3.548, -7.228], [-4.61, 0.893, -7.222], [-1.535, 0.89, -5.354], [-9.23, -1.777, -5.354], [-10.76, 0.884, -5.353], [-6.155, 3.551, -5.354], [-7.69, 0.886, -5.359], [-3.078, 3.55, -5.344], [-4.611, 0.89, -5.34], [-10.764, -0.889, -4.721], [-7.691, -0.889, -4.725], [-9.226, 1.774, -4.724], [-4.616, -0.889, -4.721], [-6.154, 1.776, -4.723], [-1.536, 4.438, -4.725], [-3.074, 1.775, -4.718], [-10.765, -0.888, -2.836], [-7.69, -0.888, -2.836], [-9.227, 1.776, -2.836], [-4.614, -0.888, -2.836], [-6.152, 1.776, -2.836], [-1.538, 4.44, -2.836], [-3.076, 1.776, -2.836], [-9.227, 0.0, -2.205], [-6.152, 0.0, -2.205], [-7.69, 2.664, -2.205], [-3.076, 0.0, -2.205], [-4.614, 2.664, -2.205], [0.0, 0.0, -2.205], [-1.538, 2.664, -2.205], [-9.227, 0.0, -0.312], [-6.152, 0.0, -0.312], [-7.69, 2.664, -0.312], [-3.076, 0.0, -0.312], [-4.614, 2.664, -0.312], [0.0, 0.0, -0.312], [-1.538, 2.664, -0.312], [-10.765, -0.888, 0.312], [-7.69, -0.888, 0.312], [-9.227, 1.776, 0.312], [-4.614, -0.888, 0.312], [-6.152, 1.776, 0.312], [-1.538, 4.44, 0.312], [-3.076, 1.776, 0.312], [-10.765, -0.888, 2.199], [-7.69, -0.888, 2.199], [-9.227, 1.776, 2.199], [-4.614, -0.888, 2.199], [-6.152, 1.776, 2.199], [-1.538, 4.44, 2.199], [-3.076, 1.776, 2.199], [-1.538, 0.888, 2.83], [-9.227, -1.776, 2.83], [-10.765, 0.888, 2.83], [-6.152, 3.552, 2.83], [-7.69, 0.888, 2.83], [-3.076, 3.552, 2.83], [-4.614, 0.888, 2.83], [-1.54, 0.891, 4.734], [-9.229, -1.77, 4.721], [-10.771, 0.888, 4.727], [-6.147, 3.552, 4.727], [-7.689, 0.898, 4.724], [-3.073, 3.55, 4.741], [-4.608, 0.882, 4.734], [-10.767, -0.889, 5.349], [-7.688, -0.878, 5.328], [-9.239, 1.782, 5.334], [-4.61, -0.896, 5.359], [-6.141, 1.775, 5.342], [-1.535, 4.447, 5.358], [-3.078, 1.774, 5.365], [-7.687, -0.873, 7.208], [-9.246, 1.787, 7.222], [-6.137, 1.768, 7.237], [-10.764, -0.886, 7.25], [-1.531, 4.456, 7.261], [-4.611, -0.906, 7.269], [-3.081, 1.773, 7.279], [-7.692, 2.667, 7.781], [-9.223, 0.014, 7.835], [-6.149, -0.009, 7.86], [-1.531, 2.68, 7.863], [-3.078, -0.014, 7.898], [-10.763, -2.649, 7.909], [-4.619, 2.652, 7.916], [-7.702, 2.662, 9.621], [-1.526, 2.711, 9.741], [-9.214, 0.029, 9.733], [-6.165, -0.025, 9.774], [-3.085, -0.031, 9.807], [-10.752, -2.624, 9.886], [-4.63, 2.632, 9.904], [-7.712, -0.928, 10.317], [-6.263, 1.762, 10.366], [-3.007, 1.754, 10.38], [-9.152, 1.781, 10.39], [-10.764, -0.778, 10.403], [-4.643, -0.889, 10.502], [-1.542, 4.444, 10.51], [-7.496, 3.048, 12.409], [-10.487, -2.455, 12.533], [-2.232, 1.562, 12.615], [-4.858, 1.919, 12.691], [-8.111, 0.401, 13.022], [-0.196, 2.924, 12.98], [-5.461, -0.733, 13.178], [-2.662, 4.321, 13.243], [-9.945, -1.083, 14.97], [-4.577, 3.07, 15.132], [-7.386, 3.099, 15.202], [-2.023, 1.748, 15.254], [-5.312, 0.429, 15.82], [-10.716, 1.635, 15.7], [-2.747, 4.509, 16.043], [-8.144, 0.484, 15.901], [-1.795, 2.991, 17.791], [-7.164, -0.98, 17.76], [-10.017, -0.868, 17.774], [-4.607, 3.161, 17.944], [-2.552, 0.417, 18.676], [-7.942, 1.766, 18.568], [-10.783, 1.893, 18.556], [-5.408, 0.561, 18.698], [-9.754, 0.374, 20.216], [-4.354, -0.924, 20.48], [-7.263, -0.803, 20.736], [-1.811, 3.133, 20.657]]}, "structure_relaxed_in_r2scan": {"lattice_angstrom": [[0.0, 5.327, 0.0], [-10.765, -2.664, 0.0], [-0.829, -2.539, 36.005]], "species": ["Sc", "Sc", "Ga", "Ga", "Ga", "Ga", "Sc", "Sc", "Sc", "Sc", "Sc", "C", "C", "C", "C", "C", "C", "C", "Si", "Si", "Si", "Si", "Si", "Si", "Si", "C", "C", "C", "C", "C", "C", "C", "Si", "Si", "Si", "Si", "Si", "Si", "Si", "C", "C", "C", "C", "C", "C", "C", "Si", "Si", "Si", "Si", "Si", "Si", "Si", "C", "C", "C", "C", "C", "C", "C", "Si", "Si", "Si", "Si", "Si", "Si", "Si", "C", "C", "C", "C", "C", "C", "C", "Si", "Si", "Si", "Si", "Si", "Si", "Si", "C", "C", "C", "C", "C", "C", "C", "Si", "Si", "Si", "Si", "Si", "Si", "Si", "C", "C", "C", "C", "C", "C", "C", "Si", "Si", "Si", "Si", "Si", "Si", "Si", "C", "C", "C", "C", "C", "C", "C", "Si", "Si", "Si", "Si", "Si", "Si", "Si", "C", "C", "C", "C", "C", "C", "C", "Si", "Si", "Si", "Si", "Si", "Si", "Si", "Ga", "Sc", "Si", "Sc", "Sc", "Ga", "Ga", "Sc", "Ga", "Ga", "Sc", "Sc", "Sc", "Sc", "Ga", "Ga", "Ga", "Ga", "Sc", "Sc", "Sc", "Sc", "Ga", "Ga", "Ga", "Ga", "Sc", "Sc"], "cartesian_positions_angstrom": [[-9.626, 0.347, -15.001], [-4.334, 4.326, -14.797], [-7.18, -0.914, -14.455], [-1.636, 3.145, -14.319], [-4.457, 1.378, -13.193], [-9.31, -2.34, -13.438], [-1.64, 0.901, -12.162], [-7.686, 0.861, -12.07], [-10.76, 0.959, -12.02], [-6.12, 3.518, -11.996], [-3.118, 3.602, -11.903], [-1.536, 2.644, -10.448], [-6.195, -0.03, -10.428], [-7.638, 2.632, -10.436], [-9.23, 0.042, -10.442], [-0.031, 5.316, -10.408], [-3.053, -0.015, -10.37], [-4.616, 2.718, -10.364], [-10.739, -0.912, -9.802], [-7.734, -0.914, -9.783], [-3.101, 1.749, -9.768], [-9.218, 1.816, -9.785], [-6.118, 1.748, -9.764], [-4.634, -0.836, -9.729], [-1.529, 4.444, -9.721], [-10.764, -0.889, -7.894], [-3.075, 1.777, -7.873], [-7.702, -0.899, -7.883], [-9.225, 1.782, -7.883], [-6.144, 1.764, -7.869], [-4.618, -0.875, -7.848], [-1.535, 4.423, -7.845], [-7.691, 0.882, -7.256], [-6.158, 3.548, -7.249], [-1.534, 0.887, -7.25], [-10.756, 0.88, -7.247], [-9.233, -1.778, -7.246], [-3.079, 3.548, -7.236], [-4.611, 0.893, -7.226], [-1.536, 0.888, -5.351], [-9.23, -1.778, -5.349], [-10.761, 0.884, -5.35], [-6.155, 3.55, -5.351], [-7.69, 0.885, -5.355], [-3.078, 3.55, -5.343], [-4.612, 0.89, -5.338], [-10.765, -0.889, -4.724], [-7.692, -0.889, -4.727], [-9.226, 1.773, -4.726], [-4.616, -0.889, -4.723], [-6.154, 1.775, -4.725], [-1.536, 4.438, -4.727], [-3.074, 1.776, -4.721], [-10.765, -0.888, -2.836], [-7.69, -0.888, -2.836], [-9.227, 1.776, -2.836], [-4.614, -0.888, -2.836], [-6.152, 1.776, -2.836], [-1.538, 4.44, -2.836], [-3.076, 1.776, -2.836], [-9.227, 0.0, -2.205], [-6.152, 0.0, -2.205], [-7.69, 2.664, -2.205], [-3.076, 0.0, -2.205], [-4.614, 2.664, -2.205], [0.0, 0.0, -2.205], [-1.538, 2.664, -2.205], [-9.227, 0.0, -0.312], [-6.152, 0.0, -0.312], [-7.69, 2.664, -0.312], [-3.076, 0.0, -0.312], [-4.614, 2.664, -0.312], [0.0, 0.0, -0.312], [-1.538, 2.664, -0.312], [-10.765, -0.888, 0.312], [-7.69, -0.888, 0.312], [-9.227, 1.776, 0.312], [-4.614, -0.888, 0.312], [-6.152, 1.776, 0.312], [-1.538, 4.44, 0.312], [-3.076, 1.776, 0.312], [-10.765, -0.888, 2.199], [-7.69, -0.888, 2.199], [-9.227, 1.776, 2.199], [-4.614, -0.888, 2.199], [-6.152, 1.776, 2.199], [-1.538, 4.44, 2.199], [-3.076, 1.776, 2.199], [-1.538, 0.888, 2.83], [-9.227, -1.776, 2.83], [-10.765, 0.888, 2.83], [-6.152, 3.552, 2.83], [-7.69, 0.888, 2.83], [-3.076, 3.552, 2.83], [-4.614, 0.888, 2.83], [-1.544, 0.885, 4.726], [-9.231, -1.776, 4.716], [-10.773, 0.883, 4.721], [-6.15, 3.544, 4.722], [-7.692, 0.89, 4.721], [-3.075, 3.545, 4.734], [-4.612, 0.876, 4.728], [-10.77, -0.896, 5.346], [-7.689, -0.887, 5.333], [-9.241, 1.777, 5.338], [-4.614, -0.902, 5.361], [-6.146, 1.767, 5.349], [-1.537, 4.442, 5.358], [-3.082, 1.768, 5.364], [-7.692, -0.891, 7.205], [-9.25, 1.776, 7.218], [-6.146, 1.757, 7.237], [-10.772, -0.898, 7.233], [-1.536, 4.446, 7.253], [-4.617, -0.915, 7.261], [-3.086, 1.761, 7.265], [-7.7, 2.653, 7.808], [-9.23, -0.002, 7.83], [-6.158, -0.024, 7.874], [-1.538, 2.67, 7.858], [-3.085, -0.025, 7.898], [-10.765, -2.659, 7.913], [-4.625, 2.64, 7.918], [-7.714, 2.647, 9.649], [-1.539, 2.693, 9.724], [-9.235, -0.005, 9.702], [-6.175, -0.045, 9.773], [-3.096, -0.03, 9.795], [-10.757, -2.648, 9.878], [-4.631, 2.622, 9.883], [-7.735, -0.935, 10.363], [-6.271, 1.735, 10.396], [-3.014, 1.748, 10.383], [-9.162, 1.73, 10.415], [-10.777, -0.792, 10.381], [-4.642, -0.903, 10.51], [-1.559, 4.429, 10.51], [-7.501, 3.2, 12.543], [-10.488, -2.423, 12.486], [-2.228, 1.605, 12.623], [-4.844, 2.057, 12.66], [-8.1, 0.569, 13.043], [-0.192, 2.973, 13.016], [-5.48, -0.589, 13.138], [-2.653, 4.378, 13.245], [-9.902, -1.052, 14.91], [-4.576, 3.176, 15.094], [-7.362, 3.106, 15.289], [-2.007, 1.798, 15.225], [-5.312, 0.516, 15.809], [-10.718, 1.685, 15.672], [-2.762, 4.588, 16.072], [-8.143, 0.521, 15.914], [-1.776, 3.031, 17.759], [-7.149, -0.929, 17.778], [-10.007, -0.852, 17.706], [-4.614, 3.191, 17.901], [-2.508, 0.461, 18.687], [-7.873, 1.815, 18.547], [-10.748, 1.92, 18.52], [-5.362, 0.584, 18.701], [-9.688, 0.386, 20.134], [-4.284, -0.947, 20.456], [-7.222, -0.769, 20.729], [-1.724, 3.14, 20.622]]}}, {"contact_face": "(001)", "contact_strains_percent": [2.8, -3.2], "area_angstrom2": 41.0, "formula": "C45Ga15Sc17Si46", "electron_barrier_eV": 1.67, "hole_barrier_eV": 1.47, "interface_energy_J_per_m2": 1.43, "rough_electron_barrier_at_the_opposite_face_eV": 1.21, "k_mesh": [6, 4, 1], "largest_force_eV_per_angstrom": 0.101, "relaxation_settled": true, "thickest_mixed_layer_angstrom": 0.0, "contact_atoms": 32, "contact_atoms_over_3.6_angstrom_from_the_semiconductors": 23, "structure_from_the_learned_potential": {"lattice_angstrom": [[0.0, 5.327, 0.0], [-7.689, -2.664, 0.0], [0.867, -0.335, 38.99]], "species": ["Sc", "Sc", "Ga", "Ga", "Ga", "Sc", "Sc", "Sc", "C", "C", "C", "C", "C", "Si", "Si", "Si", "Si", "Si", "C", "C", "C", "C", "C", "Si", "Si", "Si", "Si", "Si", "C", "C", "C", "C", "C", "Si", "Si", "Si", "Si", "Si", "C", "C", "C", "C", "C", "Si", "Si", "Si", "Si", "Si", "C", "C", "C", "C", "C", "Si", "Si", "Si", "Si", "Si", "C", "C", "C", "C", "C", "Si", "Si", "Si", "Si", "Si", "C", "C", "C", "C", "C", "Si", "Si", "Si", "Si", "Si", "C", "C", "C", "C", "C", "Si", "Si", "Si", "Si", "Si", "C", "C", "C", "C", "C", "Si", "Si", "Si", "Si", "Si", "Si", "Ga", "Sc", "Ga", "Sc", "Ga", "Ga", "Sc", "Sc", "Ga", "Ga", "Sc", "Sc", "Ga", "Ga", "Sc", "Sc", "Ga", "Ga", "Sc", "Sc", "Ga", "Ga", "Sc", "Sc"], "cartesian_positions_angstrom": [[-3.185, 2.024, -14.555], [-7.024, 0.659, -14.407], [-0.328, 0.611, -14.312], [-4.348, -0.712, -14.1], [-1.439, 2.169, -12.492], [-1.82, 4.738, -12.357], [-6.291, -1.758, -12.057], [-4.511, 0.925, -11.858], [-0.031, 0.02, -10.447], [-6.106, -0.053, -10.447], [-4.664, 2.63, -10.427], [-1.524, 2.722, -10.401], [-3.064, 0.007, -10.404], [-0.008, 1.801, -9.79], [-6.222, 1.732, -9.779], [-3.044, 1.812, -9.772], [-4.575, -0.948, -9.752], [-1.521, 4.474, -9.72], [-7.686, -0.886, -7.887], [-6.163, 1.763, -7.885], [-3.078, 1.783, -7.881], [-4.61, -0.898, -7.868], [-1.537, 4.441, -7.848], [-6.155, -1.784, -7.251], [-4.616, 0.885, -7.254], [-1.535, 0.897, -7.24], [-7.688, 0.88, -7.231], [-3.077, 3.55, -7.228], [-1.537, 0.89, -5.35], [-6.153, -1.778, -5.356], [-7.689, 0.886, -5.345], [-3.075, 3.551, -5.344], [-4.614, 0.888, -5.359], [-7.688, -0.89, -4.722], [-4.615, -0.888, -4.726], [-6.151, 1.775, -4.724], [-1.537, 4.44, -4.722], [-3.077, 1.774, -4.723], [-7.69, -0.888, -2.836], [-4.614, -0.888, -2.836], [-6.152, 1.776, -2.836], [-1.538, 4.44, -2.836], [-3.076, 1.776, -2.836], [-6.152, 0.0, -2.205], [-3.076, 0.0, -2.205], [-4.614, 2.664, -2.205], [0.0, 0.0, -2.205], [-1.538, 2.664, -2.205], [-6.152, 0.0, -0.312], [-3.076, 0.0, -0.312], [-4.614, 2.664, -0.312], [0.0, 0.0, -0.312], [-1.538, 2.664, -0.312], [-7.69, -0.888, 0.312], [-4.614, -0.888, 0.312], [-6.152, 1.776, 0.312], [-1.538, 4.44, 0.312], [-3.076, 1.776, 0.312], [-7.69, -0.888, 2.199], [-4.614, -0.888, 2.199], [-6.152, 1.776, 2.199], [-1.538, 4.44, 2.199], [-3.076, 1.776, 2.199], [-1.538, 0.888, 2.83], [-6.152, -1.776, 2.83], [-7.69, 0.888, 2.83], [-3.076, 3.552, 2.83], [-4.614, 0.888, 2.83], [-1.535, 0.892, 4.727], [-6.15, -1.78, 4.73], [-7.687, 0.89, 4.726], [-3.08, 3.556, 4.727], [-4.613, 0.884, 4.727], [-7.682, -0.883, 5.346], [-4.62, -0.888, 5.359], [-6.146, 1.77, 5.354], [-1.539, 4.441, 5.343], [-3.078, 1.779, 5.343], [-3.082, 1.781, 7.228], [-1.538, 4.439, 7.228], [-7.675, -0.88, 7.238], [-6.142, 1.767, 7.256], [-4.626, -0.885, 7.263], [-7.683, 2.669, 7.837], [-1.537, 2.65, 7.848], [-3.08, 0.008, 7.854], [-4.609, 2.666, 7.891], [-6.153, 0.004, 7.918], [-7.679, 2.673, 9.705], [-1.535, 2.63, 9.727], [-3.07, 0.009, 9.731], [-4.608, 2.668, 9.801], [-6.148, 0.006, 9.918], [-1.524, 4.425, 10.28], [-6.174, 1.843, 10.434], [-3.065, 1.767, 10.454], [-4.542, -0.887, 10.456], [-0.028, 1.732, 10.454], [-1.299, 4.186, 12.534], [-3.82, 3.992, 12.87], [-6.232, 0.26, 12.836], [-6.969, 2.942, 12.836], [-2.099, 1.568, 13.136], [-4.04, 0.329, 14.89], [-7.732, -0.938, 15.05], [-5.148, 2.909, 15.083], [-1.196, 4.3, 15.116], [-3.409, 4.173, 16.901], [-7.2, 2.858, 16.985], [-2.268, 1.544, 16.872], [-6.067, 0.242, 16.991], [-3.953, 0.37, 18.873], [-7.832, -0.946, 18.882], [-5.098, 2.979, 18.896], [-1.284, 4.319, 18.849], [-3.361, 4.162, 20.809], [-7.229, 2.827, 20.816], [-2.239, 1.553, 20.831], [-6.085, 0.239, 20.806], [-4.004, 0.339, 22.741], [-7.811, -0.952, 22.718], [-5.072, 3.016, 22.736], [-1.29, 4.344, 22.818]]}, "structure_relaxed_in_r2scan": {"lattice_angstrom": [[0.0, 5.327, 0.0], [-7.689, -2.664, 0.0], [0.873, -0.342, 38.975]], "species": ["Sc", "Sc", "Ga", "Ga", "Ga", "Sc", "Sc", "Sc", "C", "C", "C", "C", "C", "Si", "Si", "Si", "Si", "Si", "C", "C", "C", "C", "C", "Si", "Si", "Si", "Si", "Si", "C", "C", "C", "C", "C", "Si", "Si", "Si", "Si", "Si", "C", "C", "C", "C", "C", "Si", "Si", "Si", "Si", "Si", "C", "C", "C", "C", "C", "Si", "Si", "Si", "Si", "Si", "C", "C", "C", "C", "C", "Si", "Si", "Si", "Si", "Si", "C", "C", "C", "C", "C", "Si", "Si", "Si", "Si", "Si", "C", "C", "C", "C", "C", "Si", "Si", "Si", "Si", "Si", "C", "C", "C", "C", "C", "Si", "Si", "Si", "Si", "Si", "Si", "Ga", "Sc", "Ga", "Sc", "Ga", "Ga", "Sc", "Sc", "Ga", "Ga", "Sc", "Sc", "Ga", "Ga", "Sc", "Sc", "Ga", "Ga", "Sc", "Sc", "Ga", "Ga", "Sc", "Sc"], "cartesian_positions_angstrom": [[-3.161, 2.013, -14.55], [-7.032, 0.646, -14.41], [-0.366, 0.596, -14.297], [-4.382, -0.689, -14.094], [-1.438, 2.147, -12.497], [-1.918, 4.704, -12.416], [-6.282, -1.731, -12.06], [-4.504, 0.939, -11.84], [-0.01, 0.024, -10.442], [-6.103, -0.034, -10.446], [-4.658, 2.642, -10.422], [-1.518, 2.712, -10.41], [-3.068, 0.007, -10.393], [-0.005, 1.803, -9.79], [-6.206, 1.748, -9.768], [-3.034, 1.814, -9.77], [-4.578, -0.937, -9.748], [-1.51, 4.47, -9.745], [-7.684, -0.883, -7.883], [-6.16, 1.763, -7.874], [-3.076, 1.784, -7.877], [-4.609, -0.898, -7.863], [-1.534, 4.444, -7.862], [-6.154, -1.782, -7.248], [-4.613, 0.885, -7.251], [-1.533, 0.894, -7.246], [-7.69, 0.884, -7.235], [-3.072, 3.553, -7.234], [-1.537, 0.89, -5.35], [-6.153, -1.779, -5.351], [-7.69, 0.886, -5.344], [-3.074, 3.551, -5.344], [-4.613, 0.887, -5.353], [-7.689, -0.889, -4.722], [-4.614, -0.889, -4.725], [-6.151, 1.774, -4.724], [-1.537, 4.441, -4.722], [-3.075, 1.775, -4.723], [-7.69, -0.888, -2.836], [-4.614, -0.888, -2.836], [-6.152, 1.776, -2.836], [-1.538, 4.44, -2.836], [-3.076, 1.776, -2.836], [-6.152, 0.0, -2.205], [-3.076, 0.0, -2.205], [-4.614, 2.664, -2.205], [0.0, 0.0, -2.205], [-1.538, 2.664, -2.205], [-6.152, 0.0, -0.312], [-3.076, 0.0, -0.312], [-4.614, 2.664, -0.312], [0.0, 0.0, -0.312], [-1.538, 2.664, -0.312], [-7.69, -0.888, 0.312], [-4.614, -0.888, 0.312], [-6.152, 1.776, 0.312], [-1.538, 4.44, 0.312], [-3.076, 1.776, 0.312], [-7.69, -0.888, 2.199], [-4.614, -0.888, 2.199], [-6.152, 1.776, 2.199], [-1.538, 4.44, 2.199], [-3.076, 1.776, 2.199], [-1.538, 0.888, 2.83], [-6.152, -1.776, 2.83], [-7.69, 0.888, 2.83], [-3.076, 3.552, 2.83], [-4.614, 0.888, 2.83], [-1.536, 0.893, 4.722], [-6.15, -1.78, 4.724], [-7.687, 0.89, 4.719], [-3.08, 3.554, 4.722], [-4.614, 0.884, 4.722], [-7.681, -0.882, 5.346], [-4.62, -0.888, 5.36], [-6.146, 1.769, 5.356], [-1.539, 4.442, 5.341], [-3.08, 1.778, 5.348], [-3.083, 1.778, 7.227], [-1.538, 4.44, 7.217], [-7.675, -0.88, 7.23], [-6.143, 1.768, 7.252], [-4.623, -0.888, 7.258], [-7.686, 2.671, 7.839], [-1.537, 2.652, 7.844], [-3.077, 0.004, 7.861], [-4.61, 2.664, 7.901], [-6.151, 0.002, 7.914], [-7.686, 2.675, 9.704], [-1.531, 2.644, 9.71], [-3.064, -0.001, 9.735], [-4.608, 2.665, 9.807], [-6.144, 0.004, 9.904], [-1.522, 4.421, 10.276], [-6.178, 1.842, 10.428], [-3.055, 1.766, 10.49], [-4.542, -0.894, 10.459], [-0.038, 1.742, 10.444], [-1.283, 4.148, 12.54], [-3.784, 4.015, 12.905], [-6.234, 0.24, 12.808], [-6.963, 2.9, 12.875], [-2.105, 1.54, 13.115], [-4.035, 0.353, 14.911], [-7.739, -0.911, 15.047], [-5.161, 2.914, 15.108], [-1.233, 4.299, 15.114], [-3.426, 4.189, 16.906], [-7.237, 2.873, 16.974], [-2.255, 1.555, 16.874], [-6.074, 0.259, 16.978], [-3.941, 0.381, 18.876], [-7.82, -0.945, 18.886], [-5.108, 2.964, 18.872], [-1.291, 4.296, 18.833], [-3.385, 4.147, 20.8], [-7.252, 2.815, 20.812], [-2.244, 1.57, 20.822], [-6.074, 0.257, 20.799], [-3.992, 0.338, 22.73], [-7.784, -0.951, 22.701], [-5.074, 3.0, 22.786], [-1.305, 4.34, 22.812]]}}, {"contact_face": "(111)", "contact_strains_percent": [2.1, -4.9], "area_angstrom2": 57.4, "formula": "C63Ga17Sc21Si63", "electron_barrier_eV": 1.2, "hole_barrier_eV": 1.94, "interface_energy_J_per_m2": 1.32, "rough_electron_barrier_at_the_opposite_face_eV": 1.06, "k_mesh": [6, 4, 1], "largest_force_eV_per_angstrom": 0.11, "relaxation_settled": true, "thickest_mixed_layer_angstrom": 0.0, "contact_atoms": 38, "contact_atoms_over_3.6_angstrom_from_the_semiconductors": 24, "structure_from_the_learned_potential": {"lattice_angstrom": [[0.0, 5.327, 0.0], [-10.765, -2.664, 0.0], [0.135, 1.256, 35.506]], "species": ["Sc", "Sc", "Ga", "Ga", "Ga", "Sc", "Sc", "Sc", "Sc", "Sc", "C", "C", "C", "C", "C", "C", "C", "Si", "Si", "Si", "Si", "Si", "Si", "Si", "C", "C", "C", "C", "C", "C", "C", "Si", "Si", "Si", "Si", "Si", "Si", "Si", "C", "C", "C", "C", "C", "C", "C", "Si", "Si", "Si", "Si", "Si", "Si", "Si", "C", "C", "C", "C", "C", "C", "C", "Si", "Si", "Si", "Si", "Si", "Si", "Si", "C", "C", "C", "C", "C", "C", "C", "Si", "Si", "Si", "Si", "Si", "Si", "Si", "C", "C", "C", "C", "C", "C", "C", "Si", "Si", "Si", "Si", "Si", "Si", "Si", "C", "C", "C", "C", "C", "C", "C", "Si", "Si", "Si", "Si", "Si", "Si", "Si", "C", "C", "C", "C", "C", "C", "C", "Si", "Si", "Si", "Si", "Si", "Si", "Si", "C", "C", "C", "C", "C", "C", "C", "Si", "Si", "Si", "Si", "Si", "Si", "Si", "Ga", "Sc", "Ga", "Sc", "Sc", "Ga", "Sc", "Ga", "Ga", "Ga", "Sc", "Sc", "Sc", "Sc", "Ga", "Ga", "Ga", "Ga", "Sc", "Sc", "Sc", "Sc", "Ga", "Ga", "Ga", "Ga", "Sc", "Sc"], "cartesian_positions_angstrom": [[-3.228, -0.309, -14.792], [-8.704, -1.481, -14.473], [-3.901, 2.363, -14.285], [-9.204, 1.147, -14.245], [-4.973, 0.557, -12.88], [-1.627, 0.875, -12.129], [-6.064, 3.454, -12.183], [-10.735, 0.937, -12.014], [-7.674, 0.89, -11.91], [-3.117, 3.63, -11.91], [-0.03, 5.316, -10.454], [-1.538, 2.647, -10.461], [-7.644, 2.638, -10.435], [-4.61, 2.711, -10.421], [-9.239, 0.038, -10.428], [-6.203, -0.035, -10.386], [-3.053, -0.006, -10.37], [-10.74, -0.912, -9.801], [-3.105, 1.756, -9.767], [-7.73, -0.933, -9.77], [-6.101, 1.761, -9.759], [-9.226, 1.828, -9.763], [-4.645, -0.84, -9.739], [-1.534, 4.438, -9.711], [-10.768, -0.894, -7.899], [-3.076, 1.78, -7.879], [-7.704, -0.897, -7.876], [-6.144, 1.771, -7.873], [-9.228, 1.783, -7.88], [-4.617, -0.883, -7.857], [-1.532, 4.426, -7.846], [-7.689, 0.884, -7.253], [-1.536, 0.889, -7.244], [-6.158, 3.55, -7.241], [-10.757, 0.877, -7.241], [-9.234, -1.777, -7.236], [-3.08, 3.55, -7.232], [-4.611, 0.89, -7.228], [-1.537, 0.889, -5.355], [-9.231, -1.777, -5.35], [-10.761, 0.883, -5.353], [-6.154, 3.551, -5.351], [-7.689, 0.887, -5.359], [-3.077, 3.55, -5.347], [-4.612, 0.89, -5.344], [-10.766, -0.89, -4.72], [-7.691, -0.888, -4.724], [-9.226, 1.773, -4.724], [-4.616, -0.889, -4.721], [-6.154, 1.776, -4.723], [-1.536, 4.438, -4.725], [-3.075, 1.776, -4.719], [-10.765, -0.888, -2.836], [-7.69, -0.888, -2.836], [-9.227, 1.776, -2.836], [-4.614, -0.888, -2.836], [-6.152, 1.776, -2.836], [-1.538, 4.44, -2.836], [-3.076, 1.776, -2.836], [-9.227, 0.0, -2.205], [-6.152, 0.0, -2.205], [-7.69, 2.664, -2.205], [-3.076, 0.0, -2.205], [-4.614, 2.664, -2.205], [0.0, 0.0, -2.205], [-1.538, 2.664, -2.205], [-9.227, 0.0, -0.312], [-6.152, 0.0, -0.312], [-7.69, 2.664, -0.312], [-3.076, 0.0, -0.312], [-4.614, 2.664, -0.312], [0.0, 0.0, -0.312], [-1.538, 2.664, -0.312], [-10.765, -0.888, 0.312], [-7.69, -0.888, 0.312], [-9.227, 1.776, 0.312], [-4.614, -0.888, 0.312], [-6.152, 1.776, 0.312], [-1.538, 4.44, 0.312], [-3.076, 1.776, 0.312], [-10.765, -0.888, 2.199], [-7.69, -0.888, 2.199], [-9.227, 1.776, 2.199], [-4.614, -0.888, 2.199], [-6.152, 1.776, 2.199], [-1.538, 4.44, 2.199], [-3.076, 1.776, 2.199], [-1.538, 0.888, 2.83], [-9.227, -1.776, 2.83], [-10.765, 0.888, 2.83], [-6.152, 3.552, 2.83], [-7.69, 0.888, 2.83], [-3.076, 3.552, 2.83], [-4.614, 0.888, 2.83], [-1.532, 0.891, 4.732], [-9.228, -1.786, 4.737], [-10.769, 0.883, 4.739], [-6.152, 3.557, 4.726], [-7.696, 0.886, 4.728], [-3.072, 3.557, 4.727], [-4.61, 0.894, 4.718], [-10.757, -0.894, 5.361], [-7.695, -0.888, 5.349], [-9.235, 1.764, 5.365], [-4.61, -0.879, 5.336], [-6.152, 1.775, 5.326], [-1.538, 4.447, 5.355], [-3.072, 1.78, 5.341], [-6.15, 1.77, 7.204], [-4.608, -0.872, 7.225], [-3.072, 1.791, 7.234], [-7.694, -0.895, 7.247], [-1.54, 4.459, 7.26], [-10.749, -0.898, 7.273], [-9.24, 1.755, 7.28], [-4.63, 2.678, 7.825], [-7.68, 2.644, 7.835], [-1.523, 2.676, 7.848], [-6.15, 0.002, 7.843], [-3.086, 0.023, 7.874], [-10.77, 2.661, 7.913], [-9.217, -0.022, 7.924], [-4.654, 2.698, 9.704], [-7.672, 2.612, 9.703], [-1.508, 2.702, 9.72], [-6.152, -0.013, 9.732], [-3.103, 0.063, 9.81], [-0.014, 5.325, 9.868], [-9.205, -0.053, 9.905], [-3.085, 1.902, 10.282], [-7.609, -0.988, 10.392], [-6.148, 1.741, 10.404], [-4.639, -0.881, 10.414], [-1.599, 4.448, 10.432], [-9.202, 1.771, 10.41], [-0.053, 1.784, 10.511], [-2.805, 3.173, 12.458], [-3.267, 0.474, 12.548], [-8.162, 2.729, 12.568], [-8.795, -0.004, 12.614], [-0.126, 4.865, 12.912], [-6.106, 1.072, 13.015], [-5.503, 3.684, 13.102], [-0.618, 2.15, 13.085], [-1.842, 0.853, 14.928], [-7.304, -0.343, 14.976], [-2.484, 3.538, 15.161], [-7.901, 2.302, 15.224], [-10.071, -0.437, 15.689], [-4.697, 1.04, 15.526], [-5.292, 3.71, 15.869], [-10.658, 2.227, 15.878], [-6.508, 2.416, 17.637], [-1.152, 3.708, 17.696], [-1.727, 1.047, 17.772], [-7.154, -0.251, 17.825], [-9.339, 2.414, 18.444], [-3.924, 3.711, 18.374], [-4.581, 1.036, 18.414], [-9.998, -0.281, 18.622], [-5.742, -0.171, 20.415], [-0.334, 1.174, 20.789], [-1.014, 3.819, 20.512], [-6.428, 2.508, 20.435]]}, "structure_relaxed_in_r2scan": {"lattice_angstrom": [[0.0, 5.327, 0.0], [-10.765, -2.664, 0.0], [-0.036, 1.663, 35.446]], "species": ["Sc", "Sc", "Ga", "Ga", "Ga", "Sc", "Sc", "Sc", "Sc", "Sc", "C", "C", "C", "C", "C", "C", "C", "Si", "Si", "Si", "Si", "Si", "Si", "Si", "C", "C", "C", "C", "C", "C", "C", "Si", "Si", "Si", "Si", "Si", "Si", "Si", "C", "C", "C", "C", "C", "C", "C", "Si", "Si", "Si", "Si", "Si", "Si", "Si", "C", "C", "C", "C", "C", "C", "C", "Si", "Si", "Si", "Si", "Si", "Si", "Si", "C", "C", "C", "C", "C", "C", "C", "Si", "Si", "Si", "Si", "Si", "Si", "Si", "C", "C", "C", "C", "C", "C", "C", "Si", "Si", "Si", "Si", "Si", "Si", "Si", "C", "C", "C", "C", "C", "C", "C", "Si", "Si", "Si", "Si", "Si", "Si", "Si", "C", "C", "C", "C", "C", "C", "C", "Si", "Si", "Si", "Si", "Si", "Si", "Si", "C", "C", "C", "C", "C", "C", "C", "Si", "Si", "Si", "Si", "Si", "Si", "Si", "Ga", "Sc", "Ga", "Sc", "Sc", "Ga", "Sc", "Ga", "Ga", "Ga", "Sc", "Sc", "Sc", "Sc", "Ga", "Ga", "Ga", "Ga", "Sc", "Sc", "Sc", "Sc", "Ga", "Ga", "Ga", "Ga", "Sc", "Sc"], "cartesian_positions_angstrom": [[-3.24, -0.389, -14.797], [-8.688, -1.59, -14.465], [-3.893, 2.297, -14.252], [-9.224, 1.037, -14.25], [-4.914, 0.529, -12.848], [-1.638, 0.869, -12.156], [-6.005, 3.405, -12.243], [-10.764, 0.934, -12.001], [-7.667, 0.867, -11.897], [-3.089, 3.615, -11.907], [-0.026, 5.325, -10.438], [-1.541, 2.65, -10.427], [-7.641, 2.642, -10.447], [-4.604, 2.709, -10.394], [-9.238, 0.033, -10.426], [-6.192, -0.027, -10.385], [-3.056, 0.002, -10.356], [-10.745, -0.91, -9.786], [-3.096, 1.755, -9.748], [-7.719, -0.932, -9.775], [-6.104, 1.772, -9.756], [-9.225, 1.827, -9.771], [-4.636, -0.844, -9.741], [-1.534, 4.45, -9.717], [-10.764, -0.893, -7.886], [-3.075, 1.782, -7.862], [-7.702, -0.896, -7.875], [-6.142, 1.77, -7.867], [-9.228, 1.784, -7.879], [-4.616, -0.878, -7.853], [-1.532, 4.432, -7.842], [-7.69, 0.885, -7.254], [-1.535, 0.892, -7.239], [-6.156, 3.551, -7.243], [-10.759, 0.88, -7.242], [-9.231, -1.775, -7.236], [-3.079, 3.554, -7.231], [-4.61, 0.891, -7.225], [-1.538, 0.888, -5.346], [-9.232, -1.778, -5.344], [-10.76, 0.885, -5.349], [-6.157, 3.551, -5.349], [-7.688, 0.888, -5.356], [-3.076, 3.556, -5.341], [-4.609, 0.887, -5.337], [-10.766, -0.888, -4.722], [-7.693, -0.887, -4.726], [-9.225, 1.772, -4.725], [-4.617, -0.891, -4.722], [-6.151, 1.776, -4.725], [-1.534, 4.438, -4.725], [-3.074, 1.78, -4.72], [-10.765, -0.888, -2.836], [-7.69, -0.888, -2.836], [-9.227, 1.776, -2.836], [-4.614, -0.888, -2.836], [-6.152, 1.776, -2.836], [-1.538, 4.44, -2.836], [-3.076, 1.776, -2.836], [-9.227, 0.0, -2.205], [-6.152, 0.0, -2.205], [-7.69, 2.664, -2.205], [-3.076, 0.0, -2.205], [-4.614, 2.664, -2.205], [0.0, 0.0, -2.205], [-1.538, 2.664, -2.205], [-9.227, 0.0, -0.312], [-6.152, 0.0, -0.312], [-7.69, 2.664, -0.312], [-3.076, 0.0, -0.312], [-4.614, 2.664, -0.312], [0.0, 0.0, -0.312], [-1.538, 2.664, -0.312], [-10.765, -0.888, 0.312], [-7.69, -0.888, 0.312], [-9.227, 1.776, 0.312], [-4.614, -0.888, 0.312], [-6.152, 1.776, 0.312], [-1.538, 4.44, 0.312], [-3.076, 1.776, 0.312], [-10.765, -0.888, 2.199], [-7.69, -0.888, 2.199], [-9.227, 1.776, 2.199], [-4.614, -0.888, 2.199], [-6.152, 1.776, 2.199], [-1.538, 4.44, 2.199], [-3.076, 1.776, 2.199], [-1.538, 0.888, 2.83], [-9.227, -1.776, 2.83], [-10.765, 0.888, 2.83], [-6.152, 3.552, 2.83], [-7.69, 0.888, 2.83], [-3.076, 3.552, 2.83], [-4.614, 0.888, 2.83], [-1.537, 0.888, 4.73], [-9.234, -1.779, 4.725], [-10.775, 0.888, 4.728], [-6.151, 3.559, 4.721], [-7.699, 0.888, 4.716], [-3.077, 3.549, 4.726], [-4.612, 0.894, 4.718], [-10.766, -0.886, 5.359], [-7.699, -0.887, 5.34], [-9.237, 1.769, 5.35], [-4.607, -0.881, 5.345], [-6.155, 1.777, 5.326], [-1.546, 4.442, 5.363], [-3.072, 1.773, 5.357], [-6.156, 1.772, 7.198], [-4.606, -0.881, 7.233], [-3.075, 1.775, 7.254], [-7.701, -0.885, 7.226], [-1.544, 4.448, 7.264], [-10.761, -0.88, 7.26], [-9.24, 1.761, 7.245], [-4.628, 2.663, 7.843], [-7.69, 2.655, 7.825], [-1.536, 2.672, 7.893], [-6.154, -0.004, 7.827], [-3.082, 0.007, 7.919], [-10.768, 2.673, 7.878], [-9.224, -0.008, 7.915], [-4.651, 2.658, 9.721], [-7.672, 2.636, 9.691], [-1.535, 2.692, 9.787], [-6.16, -0.011, 9.694], [-3.099, 0.02, 9.871], [0.004, 5.346, 9.771], [-9.215, -0.013, 9.881], [-3.103, 1.873, 10.39], [-7.616, -0.956, 10.395], [-6.166, 1.729, 10.378], [-4.693, -0.921, 10.424], [-1.504, 4.462, 10.479], [-9.22, 1.818, 10.375], [-0.038, 1.773, 10.496], [-3.352, 2.695, 12.836], [-3.191, 0.072, 12.444], [-8.247, 2.792, 12.538], [-8.965, 0.022, 12.528], [-0.123, 5.251, 12.912], [-6.202, 1.298, 12.896], [-5.765, 3.963, 13.073], [-0.796, 2.653, 13.135], [-2.032, 1.192, 14.833], [-7.427, -0.006, 14.911], [-2.662, 3.884, 15.259], [-8.045, 2.633, 15.201], [-10.201, -0.071, 15.703], [-4.82, 1.338, 15.426], [-5.448, 4.009, 15.852], [-10.81, 2.587, 15.854], [-6.66, 2.746, 17.622], [-1.293, 4.037, 17.668], [-1.913, 1.368, 17.714], [-7.322, 0.087, 17.737], [-9.466, 2.754, 18.383], [-4.065, 4.022, 18.368], [-4.744, 1.341, 18.342], [-10.148, 0.066, 18.588], [-5.945, 0.11, 20.292], [-0.517, 1.522, 20.71], [-1.18, 4.176, 20.457], [-6.62, 2.799, 20.426]]}}], "notes_on_the_results": {"notes": ["the chemical potentials given are in the middle of the range that the two crystals allow; the search could add or remove atoms at those, as if from a reservoir, and the interface energy includes what that gained; had the two crystals been their only source, with pure elements left over, the same cells would give about 1.7 J/m², or less if those elements reacted in turn"]}, "run_times": ["structure search with the learned potential PET-MAD, 4 runs (123 to 193 atoms): 617 to 905 s each on 16 vCPUs (AMD EPYC).", "r²SCAN relaxation in our DFT code, 4 runs (123 to 193 atoms): 147 to 1,085 s each on 16 vCPUs (AMD EPYC, Intel Xeon).", "r²SCAN single point in our DFT code (193 atoms): 545 s on 16 vCPUs (AMD EPYC).", "r²SCAN single point in our DFT code, 3 runs (123 to 165 atoms): 148 to 271 s each on 16 vCPUs (AMD EPYC, Intel Xeon)."]}